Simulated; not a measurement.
{"formula": "DyPdBi", "space_group": "F-43m", "property": "band gap", "method": {"name": "HSE06, without phonons or spin–orbit coupling", "program": "our DFT code", "known_error": "We have no test on a narrow gap among heavy atoms with 4f electrons in the core, and in our tests on 56 compounds of Tl, Pb or Bi, HSE06 without spin–orbit coupling missed the measured gap by 0.5 eV on average, and was usually too wide."}, "notes": ["Spin–orbit coupling, which is left out, may narrow or close this gap.", "In our tests on 266 insulators with bismuth, it took 0.45 eV off the gap in the median, and up to 1.7.", "Real 4f levels can lie within the gap, and absorb light below it.", "The remaining notes are on the crystal's structure and ground state.", "Dy is calculated as trivalent, with its 4f electrons held in the core, so their moment and levels are left out. Its PAW file is pslibrary's, regenerated with an added f projector that was set by agreement with VASP.", "The ground state's values with spin–orbit coupling are our DFT code's without it, plus the changes that VASP finds in r²SCAN, since our DFT code can't add it with our PAW files that hold 4f electrons in the core."], "values": {"band_gap_eV": 0.24, "gap_type": "direct", "valence_top_at": "Γ", "conduction_bottom_at": "Γ", "least_direct_gap_eV": 0.24, "band_gap_with_spin_orbit_eV": null}, "structure": {"cell": {"a": 6.668}, "sites": [["Dy", "4a", 0, 0, 0], ["Pd", "4c", 0.25, 0.25, 0.25], ["Bi", "4b", 0.5, 0.5, 0.5]], "relaxed_in": "r²SCAN", "starting_structure": "a calculated one from the Materials Project"}, "ground_state": {"method": "r²SCAN", "program": "our DFT code", "energy_above_hull_meV_per_atom": 0, "band_gap_eV": 0.09, "band_gap_with_spin_orbit_eV": 0.0, "magnetic_order_without_4f_moments": "none"}, "notes_on_the_results": {"notes": ["The gap with spin–orbit coupling isn't calculated, since our PAW files with 4f electrons in the core are only scalar-relativistic. The change that VASP finds in the ground state's gap can't stand in for it, since that gap is closed or may be inverted."]}, "run_times": {"this_property": ["Our DFT code, HSE06 single point (3 atoms, 6×6×6 k-mesh): 14 s on 16 vCPUs (AMD EPYC).", "Our DFT code, HSE06 single point with band energies, 3 runs (3 atoms, 6×6×6 k-mesh, bands at 2 k-points): 13 to 32 s each on 16 vCPUs (AMD EPYC), summing to 63 s.", "Together these used 21 vCPU-minutes."]}}